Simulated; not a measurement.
{"formula": "MnPtAuZn", "space_group": "I-4m2", "property": "electric field gradients and quadrupole couplings", "method": {"name": "r²SCAN", "program": "dft", "known_error": "These runs use the DFT code's usual PAW data, as the ground state did."}, "notes": ["The gradients are for atoms at rest. Vzz is the tensor's principal value of largest size. A coupling is the size of eQVzz/h, for the isotope's tabulated quadrupole moment Q (Stone, IAEA, INDC(NDS)-0833, 2021).", "Spin–orbit coupling is left out, which can move the gradients at and beside Pt and Au. In our tests it moved some heavy elements' by next to nothing, and Bi's in Bi₂Se₃ by over half.", "We haven't compared a gradient at Pt with measurement, so the known error doesn't cover it.", "The gradients are those of the magnetic state, whose order, uneven filling of the orbitals or slight distortion can give a site a gradient or an asymmetry that the structure's symmetry forbids. Where it makes a site's atoms differ, the largest is given. An NQR line leaves out the hyperfine field of that order, which would split it.", "The remaining notes are on the crystal's structure and ground state.", "r²SCAN can give a metal moments that are too large, or that the real one lacks, and can choose the wrong order."], "caution": "Some of these results are doubtful; see the notes after them.", "values": {"sites": {"Mn": {"Vzz_1e21_V_per_m2": 0.21, "asymmetry": 0.0, "isotope": "55Mn", "quadrupole_coupling_size_MHz": 1.69, "highest_NQR_line_MHz": 0.508}, "Pt": {"Vzz_1e21_V_per_m2": -5.89, "asymmetry": 0.33}, "Au": {"Vzz_1e21_V_per_m2": -14.5, "asymmetry": 0.15, "Vzz_axis": "along c (towards a neighbouring Pt)", "isotope": "197Au", "quadrupole_coupling_size_MHz": 192, "highest_NQR_line_MHz": 96.4}, "Zn": {"Vzz_1e21_V_per_m2": 0.23, "asymmetry": 0.0, "isotope": "67Zn", "quadrupole_coupling_size_MHz": 0.681, "highest_NQR_line_MHz": 0.204}}}, "structure": {"cell": {"a": 4.644, "c": 5.663}, "sites": [["Mn", "2a", 0, 0, 0], ["Pt", "2c", 0, 0.5, 0.25], ["Au", "2d", 0, 0.5, 0.75], ["Zn", "2b", 0, 0, 0.5]], "relaxed_in": "r²SCAN", "starting_structure": "a calculated one from the Alexandria database"}, "ground_state": {"method": "r²SCAN", "program": "dft", "energy_above_hull_meV_per_atom": 46, "magnetic_order": "antiferromagnetic"}, "notes_on_the_results": {"notes": ["By Löwdin's projections in the DFT code, Au's d orbitals hold 9.71 electrons, and dxy + dx²−y² − (dxz + dyz)/2 − dz² is +0.04, with z along the axis of Vzz. These counts move charge from anions to cations, so they compare only between sites with like neighbours, and to about 0.03 electron. A positive imbalance makes Vzz more positive, but uneven p orbitals, which aren't counted, often outweigh it.", "The gradient at Pt is what is left of large parts that cancel.", "The gradient at Au is less sure than the known error says. Those of linear gold(I) were 11 to 38% too small, and those of square-planar gold(III) up to 1.9 mm/s off, most of all where the measured one is near zero.", "At Mn, Pt and Zn, a coarser mesh of k-points may change the gradient by up to a quarter, or by 0.04 × 10²¹ V/m² where it is small.", "The remaining notes are on the crystal's structure and ground state.", "The crystal's relaxation began in space group F-43m with 4 atoms in the primitive cell, and didn't keep that symmetry."]}, "run_times": {"this_property": ["r²SCAN single point with electric field gradients (16 atoms, 800 k-points, spin-polarised): 3.1 min on 16 vCPUs (Intel Xeon).", "r²SCAN single point with electric field gradients on a coarser k-mesh as a check (16 atoms, 432 k-points, spin-polarised): 3.4 min on 4 vCPUs (Intel Xeon).", "r²SCAN single point (16 atoms, 864 k-points, spin-polarised): 60 s on 16 vCPUs (Intel Xeon).", "Together these used 79 vCPU-minutes."]}}